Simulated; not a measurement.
{"formula": "AuIn2", "space_group": "Fm-3m", "property": "Bader charges", "method": {"name": "r²SCAN, with Bader's analysis of the density", "program": "our DFT code", "known_error": "In our tests on over 100 crystals, our DFT code's and VASP's mean charges of an element differed by 0.01 e in the median, and by about 0.3 e at most, in perchlorates, where our DFT code's match a calculation with all the electrons."}, "notes": ["A Bader charge is not an oxidation state: in a salt it's usually smaller, and in an alloy it also counts how the atoms share the space.", "Our own script averages the atoms' charges, and gives any maximum of the density on a bond between two like atoms of a non-metal or metalloid to those atoms.", "Electrons between the atoms, as in an electride, count as an atom's unless the density has a maximum there.", "The values leave out spin–orbit coupling."], "structure": {"cell": {"a": 6.571}, "sites": [["Au", "4a", 0, 0, 0], ["In", "8c", 0.25, 0.25, 0.25]], "relaxed_in": "r²SCAN", "starting_structure": "a measured one from the Crystallography Open Database"}, "values": {"mean_charges_e": {"Au": -1.12, "In": 0.56}, "mean_basin_volumes_Å3": {"Au": 26.5, "In": 22.2}}, "ground_state": {"method": "r²SCAN", "program": "our DFT code", "energy_above_hull_meV_per_atom": 0, "magnetic_order": "none"}, "run_times": {"this_property": ["Our DFT code, r²SCAN single point with Bader charges (3 atoms, 14×14×14 k-mesh): 4 s on 4 vCPUs (AMD EPYC)."]}}